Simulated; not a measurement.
{"formula": "WO2F", "space_group": "C2/c", "property": "infrared spectrum", "method": {"name": "r²SCAN+U (U = 3 eV on W), from the harmonic vibrations at Γ and the Born charges, with those charges from Berry phases, and with the electronic permittivity in HSE06", "program": "dft", "known_error": "In our tests of r²SCAN on 200 measured infrared and Raman lines of 41 crystals, half of the frequencies were within 1.6% and nine in ten within 7%, soft ones worst, but no intensity was compared with a measurement; none of those tests was on a magnet."}, "notes": ["By symmetry, the optical modes are 4Ag + 5Bg, seen in Raman spectra alone; and 6Au + 6Bu, seen in infrared spectra alone.", "Only a few kinds of bond are examined in naming a mode's motion, so it may also stretch others.", "The lines are at their harmonic, transverse frequencies. Stability away from Γ wasn't calculated. Intensities are areas, averaged over directions and for a mole of the formula as it's written. A relative one has the largest as 100, and is null where symmetry forbids the line. Brackets give the direction of the field that is absorbed. Only the main shares of the kinetic energy are given.", "The values leave out spin–orbit coupling.", "The remaining notes are on the crystal's structure and ground state.", "The gap in r²SCAN+U may be too narrow, but a U on Mo or W can also open a gap in a crystal that is really a metal.", "The magnetic orders were compared without spin–orbit coupling, which is strong on W, and can change which is lowest.", "r²SCAN+U can choose the wrong magnetic order, or give one to a crystal that really has none.", "A U can give moments to a compound with one d electron that really has none, as it does the metal SrVO₃, and VO₂, whose ions really pair."], "caution": "Some of these results are doubtful; see the notes after them.", "values": {"infrared_active_lines": 12, "strongest_line_cm-1": 649, "its_intensity_km_per_mol": 2308, "total_intensity_km_per_mol": 7275, "highest_polar_longitudinal_frequency_cm-1": 821, "lines": [{"frequency_cm-1": 21, "symmetry": "Bg", "relative_intensity": null, "raman_active": true, "kinetic_energy": "F 69%, O 31%"}, {"frequency_cm-1": 36, "symmetry": "Ag", "relative_intensity": null, "raman_active": true, "kinetic_energy": "O 55%, F 45%"}, {"frequency_cm-1": 43, "symmetry": "Ag", "relative_intensity": null, "raman_active": true, "kinetic_energy": "O 76%, F 24%"}, {"frequency_cm-1": 201, "symmetry": "Bu (⊥ b)", "relative_intensity": 36, "raman_active": false, "kinetic_energy": "O 57%, W 40%"}, {"frequency_cm-1": 201, "symmetry": "Au (∥ b)", "relative_intensity": 32, "raman_active": false, "kinetic_energy": "W 47%, O 45%"}, {"frequency_cm-1": 212, "symmetry": "Au (∥ b)", "relative_intensity": 3, "raman_active": false, "kinetic_energy": "W 53%, F 28%, O 19%"}, {"frequency_cm-1": 222, "symmetry": "Bu (⊥ b)", "relative_intensity": 0, "raman_active": false, "kinetic_energy": "F 87%"}, {"frequency_cm-1": 233, "symmetry": "Au (∥ b)", "relative_intensity": 0, "raman_active": false, "kinetic_energy": "F 54%, W 42%"}, {"frequency_cm-1": 279, "symmetry": "Au (∥ b)", "relative_intensity": 0, "raman_active": false, "kinetic_energy": "O 93%"}, {"frequency_cm-1": 301, "symmetry": "Bu (⊥ b)", "relative_intensity": 7, "raman_active": false, "kinetic_energy": "W 71%, O 28%"}, {"frequency_cm-1": 303, "symmetry": "Au (∥ b)", "relative_intensity": 6, "raman_active": false, "kinetic_energy": "W 67%, O 31%"}, {"frequency_cm-1": 320, "symmetry": "Bg", "relative_intensity": null, "raman_active": true, "kinetic_energy": "O 69%, F 31%"}, {"frequency_cm-1": 320, "symmetry": "Ag", "relative_intensity": null, "raman_active": true, "kinetic_energy": "O 69%, F 31%"}, {"frequency_cm-1": 336, "symmetry": "Bu (⊥ b)", "relative_intensity": 14, "raman_active": false, "kinetic_energy": "O 71%, W 21%"}, {"frequency_cm-1": 444, "symmetry": "Bg", "relative_intensity": null, "raman_active": true, "kinetic_energy": "O 100%"}, {"frequency_cm-1": 508, "symmetry": "Bu (⊥ b)", "relative_intensity": 17, "raman_active": false, "kinetic_energy": "F 85%"}, {"frequency_cm-1": 588, "symmetry": "Bg", "relative_intensity": null, "raman_active": true, "kinetic_energy": "F 100%"}, {"frequency_cm-1": 649, "symmetry": "Bu (⊥ b)", "relative_intensity": 100, "raman_active": false, "kinetic_energy": "O 94%", "motion": "stretches W–O"}, {"frequency_cm-1": 649, "symmetry": "Au (∥ b)", "relative_intensity": 100, "raman_active": false, "kinetic_energy": "O 94%", "motion": "stretches W–O"}, {"frequency_cm-1": 717, "symmetry": "Ag", "relative_intensity": null, "raman_active": true, "kinetic_energy": "O 100%", "motion": "stretches W–O"}, {"frequency_cm-1": 934, "symmetry": "Bg", "relative_intensity": null, "raman_active": true, "kinetic_energy": "O 100%", "motion": "stretches W–O"}]}, "structure": {"cell": {"a": 9.743, "b": 5.394, "c": 5.4, "beta": 123.5}, "sites": [["W", "4c", 0.25, 0.25, 0], ["O", "8f", 0.2427, 0.0094, 0.7514], ["F", "4e", 0, 0.7282, 0.25]], "relaxed_in": "r²SCAN+U (U = 3 eV on W)", "starting_structure": "a calculated one from the Materials Project"}, "ground_state": {"method": "r²SCAN+U", "program": "dft", "energy_above_hull_meV_per_atom": 60, "magnetic_order": "antiferromagnetic"}, "notes_on_the_results": {"notes": ["The DFT code puts the error of ε∞ from its k-points at 0.15, or 2.1% of its mean, which is within the 5% that we allow. In our tests HSE06's electronic permittivity was 5% below the measured one in MnO, and 7 to 25% below PBEsol+U's in four oxides.", "The second strongest line, at 649 cm⁻¹, is 100% as strong as the strongest, so a small error could make them change places.", "The Born charges, as means over directions and each element's atoms, are 7.33 for W, −2.95 for O and −1.43 for F. A line's dipole needn't follow from the mean Born charges, since their principal values run from 4.76 to 10.01 for W, from −6.71 to −0.78 for O and from −3.20 to −0.54 for F.", "The lowest vibration at Γ, at 21 cm⁻¹, is too near zero to tell whether the crystal would distort.", "HSE06's gap on its k-mesh is only 0.19 eV, though its direct gap is wider. Its states of the electrons weren't searched for this response, and a lower one could have a wider gap and another permittivity.", "The remaining notes are on the crystal's structure and ground state.", "The crystal lies 60 meV per atom above another structure of this formula, one from the Materials Project in space group Imm2.", "The lowest calculated mixture of competing phases rests on the fitted energy of W, with which that metal's compounds are usually off by 0.1 eV for each of its atoms, and seldom by over 0.3. Alloys and other metal-rich compounds of W are left out in r²SCAN+U, and one of them might lower the mixture."]}, "run_times": {"this_property": ["r²SCAN+U finite-difference Γ-point phonons with their ground state (16 atoms, 75 k-points, spin-polarised): 83 s on 16 vCPUs (AMD EPYC).", "r²SCAN+U single point with Berry-phase polarisation (16 atoms, 144 k-points, spin-polarised): 9 s on 16 vCPUs (AMD EPYC).", "r²SCAN+U single point with Berry-phase polarisation, 9 runs (16 atoms, 144 k-points, spin-polarised): 51 s to 3.3 min each on 4 vCPUs, summing to 14 min.", "r²SCAN+U single point with Berry-phase polarisation, 3 runs (16 atoms, 144 k-points, spin-polarised): 4 s each on one H100 GPU, summing to 12 s.", "HSE06 single point (16 atoms, 24 k-points, spin-polarised): 5.2 min on 16 vCPUs (AMD EPYC).", "HSE06 DFPT permittivity and Born charges with their ground state (16 atoms, 24 k-points, 480-point k-mesh for the field's response in a reduced basis, 18-point k-mesh for the exact exchange in that response, spin-polarised): 58 min on 32 vCPUs (Intel Xeon).", "Together these used 33 vCPU-hours and 12 s of an H100."]}}